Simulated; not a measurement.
{"formula": "Sb10S3", "space_group": "R-3m", "property": "band gap", "method": {"name": "HSE06, without phonons or spin–orbit coupling, but for the values that name the coupling", "program": "dft", "known_error": "In our tests HSE06 closed several narrow gaps, of up to 0.3 eV, and an optical one of 0.75 eV. A zero can also be false where the real crystal has a lower symmetry."}, "notes": ["The calculation keeps the crystal's symmetry, so it could miss a gap that needs orbitals or charges to order, or atoms to pair."], "values": {"band_gap_eV": 0.0, "band_gap_with_spin_orbit_eV": 0.0}, "structure": {"cell": {"a": 4.18, "c": 72.754}, "sites": [["Sb", "6c", 0, 0, 0.0728], ["Sb", "6c", 0, 0, 0.1498], ["Sb", "6c", 0, 0, 0.239], ["Sb", "6c", 0, 0, 0.311], ["Sb", "6c", 0, 0, 0.4616], ["S", "3a", 0, 0, 0], ["S", "6c", 0, 0, 0.3735]], "relaxed_in": "r²SCAN+rVV10", "starting_structure": "a guess, made by putting other elements into another crystal's structure, and relaxing or resizing it with learned potentials"}, "ground_state": {"method": "r²SCAN+rVV10", "program": "dft", "energy_above_hull_meV_per_atom": 54, "band_gap_eV": 0.0, "band_gap_with_spin_orbit_eV": 0.0, "magnetic_order": "none"}, "notes_on_the_results": {"notes": ["The valence and conduction bands overlap, by at least 0.25 eV.", "When HSE06 is made self-consistent with spin–orbit coupling, any gap is still under 0.05 eV."]}, "run_times": {"this_property": ["HSE06 single point with band energies (13 atoms, 49 k-points, bands at 10 k-points): 4.5 min on 16 vCPUs (AMD EPYC).", "HSE06+SOC single point with band energies (13 atoms, 49 k-points, bands at 2 k-points): 12 min on 32 vCPUs (AMD EPYC).", "Together these used 7.5 vCPU-hours."]}}